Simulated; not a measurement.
{"formula": "Ra2ScAmO6", "space_group": "Fm-3m", "property": "magnetic ground state among collinear orders", "method": {"name": "r²SCAN", "program": "dft", "known_error": "On compounds of Ce, Yb and the actinides in our tests, it told rightly whether a magnet has a net moment or is an antiferromagnet in 29 of 41, and gave moments to 30 of 43 that have no magnetic order."}, "notes": ["The moments are spins alone, and a site's is that within a sphere whose radius is about 0.4 of its atom's shortest bond.", "The values with spin–orbit coupling rest on a further run, with no atom moved and the spins started along c. All the others leave it out.", "Nearly all the compounds of Am and Ra from which the hull is built are copies of like elements' compounds, so a missing competing phase is likelier than usual.", "A partly filled 5f shell has several states in r²SCAN, and a calculation can end in one that is up to 0.1 eV per atom above the lowest, with another gap and another ranking of the magnetic orders. In our tests against measurement, r²SCAN bound trivalent americium too weakly, by about 0.8 eV for each Am atom, and tetravalent by 0.4. So it can make americium divalent where it really isn't.", "The moments on americium are the spins alone, without the orbital moment, which opposes the spin and is usually as large or larger. The real moments on americium, and their order, may be quite different, or they may vanish.", "r²SCAN puts the filled 5f levels of americium too high and the empty ones too low, so the real gap may be much wider than r²SCAN's, as it was by 1.5 to 2 eV in our tests of three dioxides.", "With spin–orbit coupling a gap in r²SCAN is usually too narrow, so it needn't be nearer the real one than the gap without."], "caution": "Some of these results are doubtful; see the notes after them.", "values": {"magnetic_order": "antiferromagnetic", "kind_of_order_is_decided_in_this_method": true, "net_moment_μB_per_formula_unit": 0.0, "site_moments_μB": {"Am": [3.98, -3.98], "O": [0.08, -0.08]}, "with_spin_orbit": {"sizes_of_spin_moments_μB": {"Am": 3.77}}, "without_it_on_the_same_k_points": {"sizes_of_spin_moments_μB": {"Am": 3.98}}, "list_of_orders": [{"order": "the ground state's order (spins opposed in half of the Am–Am pairs at 6.04 Å)", "energy_meV_per_magnetic_atom": -7.1}, {"order": "parallel spins", "energy_meV_per_magnetic_atom": 0}, {"order": "spins opposed in 2/3 of the Am–Am pairs at 6.04 Å", "energy_meV_per_magnetic_atom": 1.5}]}, "structure": {"cell": {"a": 8.539}, "sites": [["Ra", "8c", 0.25, 0.25, 0.25], ["Sc", "4a", 0, 0, 0], ["Am", "4b", 0.5, 0.5, 0.5], ["O", "24e", 0.2495, 0, 0]], "relaxed_in": "r²SCAN", "starting_structure": "a guess, made by putting other elements into another crystal's structure, with its cell estimated from like compounds, by learned potentials and a fit to DFT's volumes"}, "ground_state": {"method": "r²SCAN", "program": "dft", "energy_above_hull_meV_per_atom": 0}, "notes_on_the_results": {"notes": ["By their coarse meshes of k-points, the list's energies can be several meV off.", "Spins are opposed in half of the Am–Am pairs at 6.04 Å and in all at 8.54 Å. The spins form alternating (111) layers, 4.9 Å apart. With its spins parallel, the net moment is 4.00 μB per formula unit, which counts the spin outside the spheres too.", "This is the lowest state found from three collinear starts. The list's distances and energies, per Am, are from rougher runs with fewer k-points, on the structure relaxed from parallel spins. With the full k-points, and relaxed only where that promised a gain, this state lies 7.0 meV per Am below parallel spins. Relaxing this order promised next to no gain, so its structure is the one to which the parallel start relaxed."]}}